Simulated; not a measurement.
{"formula": "Ba2Y2O5", "space_group": "C2/m", "property": "point defect", "of": {"defect": "Cl on O's site", "site": ["O", "2a", 0, 0, 0]}, "method": {"name": "HSE06 supercell at one k-point, with the atoms held where r²SCAN left them after a search in PBEsol, and corrected for its size", "program": "VASP 6.6.1, with our DFT code for the band gap and the permittivities, and pydefect 0.10.1 for the correction", "known_error": "Twenty donors' levels were 0.13 eV from measured ones on average, but the eight deeper than 0.1 eV were 0.3 off and the worst 1.2."}, "notes": ["Charges from +1 to −1 were calculated, in a supercell of 72 atoms whose images lie 11.1 Å apart. There, at one mean-value k-point, away from Γ, VASP relaxed twelve defect structures with PBEsol, and then, with r²SCAN, the best at each charge that the defect held. A relaxation stops, often at its first step in the second functional, once it is predicted to gain under 4 meV more in the first or 8 meV in the second, and that gain is counted. One that runs out of steps may have up to 50 meV left. The size correction (after Kumagai and Oba) uses a static permittivity of 13.9 to 19.9 by axis. Of three sites it is on the one that is lowest at a charge of +1, by 0.30 and 0.48 eV in PBEsol. Its other charges were started only there, and on another site its levels may differ.", "Only the nearest neighbours are listed, so longer bonds may be left out.", "The remaining notes are on the crystal's structure and ground state.", "The gap in r²SCAN is typically 20 to 30% too narrow, by our tests."], "caution": "Some of these results are doubtful; see the notes after them.", "values": {"host_band_gap_eV": 4.35, "stable_charges": [1, 0], "transition_levels": [{"charges": "+1/0", "above_valence_band_eV": 4.31, "below_conduction_band_eV": 0.04, "kind": "shallow donor"}]}, "structure": {"cell": {"a": 12.346, "b": 4.299, "c": 7.082, "beta": 123.71}, "sites": [["Ba", "4i", 0.3702, 0, 0.0214], ["Y", "4i", 0.1125, 0, 0.4132], ["O", "2a", 0, 0, 0], ["O", "4i", 0.1133, 0, 0.7265], ["O", "4i", 0.3442, 0, 0.6188]], "relaxed_in": "r²SCAN", "starting_structure": "a calculated one from the Alexandria database"}, "ground_state": {"method": "r²SCAN", "program": "our DFT code", "energy_above_hull_meV_per_atom": 56, "magnetic_order": "none"}, "notes_on_the_results": {"notes": ["VASP then ran HSE06 on two of the defect's structures and on the perfect cell, with the atoms held. Those are the states that were stable in r²SCAN or might become so, and the hybrid hasn't tested any other charge. The valence-band top is the perfect cell's highest level, moved by r²SCAN's step from its k-point to the true top, and the gap of 4.3 eV is HSE06's by our DFT code.", "As the Fermi level rises through the gap, the defect's charge goes from +1 to 0. (+1/0) is shallow: no deeper state of its electron was found, and a hydrogen-like model with a calculated band mass of 0.69 free-electron masses binds it by roughly 0.035 eV. No negative state was found to be stable in the gap.", "Counting from the valence-band top, the study from r²SCAN's energies, in the same gap, has (+1/0) shallow, about 0.035 eV from the conduction-band bottom by a hydrogen-like model.", "At a charge of +1, it has 2 Y at 2.68 Å, 4 Ba at 2.93 Å and 6 O at 2.95 to 3.12 Å, where O had 2 Y at 2.45 Å, 4 Ba at 2.73 Å and 6 O at 2.95 to 3.14 Å.", "In HSE06 some of the charge is in a band at a charge of 0, so that state is left out.", "At a charge of −1 the extra electrons spread widely from each of the search's usual starting structures that settled in PBEsol, whose conduction band lies too low. So four distorted starting structures were relaxed again at a k-point where that band lies 0.55 eV higher. None gave a settled structure with those electrons localised in the gap. A DX centre isn't ruled out.", "These further numbers aren't settled. A state at a charge of 0 isn't counted, since some of the charge is in a band. If it is counted, then by HSE06's own states, at +1 and 0, (+1/0) lies 0.20 eV below the conduction-band bottom. The energy of so spread an electron depends on the cell. At its one k-point, the perfect crystal's lowest empty level lies 0.13 eV above the conduction-band bottom, and the electron gains up to 0.10 eV by exchange with itself.", "A shallow level's depth isn't the hybrid's own, since the model takes its mass and permittivity from the study in r²SCAN. HSE06 often makes so wide a gap too narrow, by a few tenths of an eV or, in the widest, by over 2 eV, so levels may lie further from one edge or both than is given, and one just inside the true gap may be missed.", "The remaining notes are on the crystal's structure and ground state.", "Another structure of this formula, one built by analogy in space group Pbam, lies 5 meV per atom below the crystal."]}, "run_times": {"this_property": ["Our DFT code, r²SCAN single point (9 atoms, 72 k-points): 7 s on 4 vCPUs (Intel Xeon Platinum 8488C).", "Our DFT code, HSE06 single point with band energies (9 atoms, 36 k-points, bands at 3 k-points): 29 s on 16 vCPUs (AMD EPYC).", "Our DFT code, r²SCAN single point with band energies (9 atoms, 135 k-points, bands at 4 k-points): 6 s on 4 vCPUs (AMD EPYC 9R45).", "Our DFT code, r²SCAN DFPT Γ-point phonons, permittivity and Born charges with their ground state (9 atoms, 72 k-points, further k-points of its own for the field's response): 19 s on 16 vCPUs (AMD EPYC).", "pydefect, finite-size charge corrections, 12 runs: 2 to 3 s each on 4 vCPUs (Intel Xeon), summing to 27 s.", "Its runs, timed or not, include those on the perfect crystal, and the semilocal search for the defect's structures."]}}